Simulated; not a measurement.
{"material": "amorphous La₇₂Si₂₈ oxide", "family": "amorphous high-κ oxides", "design": {"base": "La", "second": "Si", "second_percent": 28, "third": null, "third_percent": 0, "fourth": null, "fourth_percent": 0, "nitrogen": 0}, "nominal_atomic_percent": {"La": 27.27, "O": 62.12, "Si": 10.61}, "method": "The learned potential PET-MAD-S 1.6 cooled 6 melts of about 102 atoms (starting temperature 3700 to 4100 K) at 82 to 91 K/ps, with its pressure corrected to DFT's, to 45% of their starting temperature, and then to 300 K in a few ps. r²SCAN+rVV10 then relaxed each glass's atoms and volume at 0 K. Springs kept the hot anions from pairing. So fast a quench leaves more disorder than a real glass has, and the composition may really crystallise or unmix. VASP then calculated the cells in r²SCAN+rVV10 at one k-point, without spin. A cell counts as relaxed if no force is over 0.15 eV/Å. A learned potential proposes how the ions follow a strain or a field, and directions in which it slides are pinned. That can leave one cell's modulus a fifth too high. The moduli are Voigt's averages, an upper bound. Neighbours are counted within 1.32 times the cation's usual distance to its three nearest anions, and their means are over the cations. The mean bond length averages each kind of bond's median. The formation energy is from the elements' crystals and molecules, whose runs had their own cutoff and k-meshes, with no correction. The electrons' responses are plain r²SCAN's. The spectrum is of independent electrons on a finer mesh, with the empty bands raised by HSE06's shift. Tauc's line is fitted where α is 30,000 to 200,000 per cm, and no gap is given where it ends well below the cells' lowest transitions. The index is at 633 nm, from ε∞ in a finite field, with that spectrum's dispersion.", "check_against_measurements": {"summary": "Against measurements on dense films and bulk glasses of oxides and oxynitrides, this method's mean error, and its root-mean-square error in a change, were: density 1% low and 5% (45 cases); Young's modulus 18% low and 21% (29 cases); index 1% high and 3% (34 cases); dielectric constant κ 3% low and 37% (76 cases); Tauc gap 13% low and 23% (31 cases, and 1 with no value). Over amorphous materials of all sorts, they were 1% high and 2% for 50 bond lengths, and 1% high and 13% for 53 coordination numbers. No formation energy or thermal conductivity was compared.", "properties": {"density": {"bar": "met", "least_change_taken_as_resolved": "12%"}, "Young's modulus": {"bar": "missed, with an error in a change of 21% (23% among films), against a bar of 11% and 64% for predicting no change", "least_change_taken_as_resolved": "26%"}, "refractive index": {"bar": "missed, with an error in a change of 4.1% among films, against a bar of 3.5% and 19% for predicting no change", "least_change_taken_as_resolved": "7%"}, "dielectric constant κ": {"bar": "missed, with an error in a change of 37% (45% among films), against a bar of 15% and 90% for predicting no change", "least_change_taken_as_resolved": "57%"}, "Tauc gap": {"bar": "missed, with an error in a change of 23%, against a bar of 9% and 39% for predicting no change", "least_change_taken_as_resolved": "26%"}, "mean bond length": {"bar": "missed, with an error in a change of 2.7% among films, against a bar of 2% and 22% for predicting no change", "least_change_taken_as_resolved": "4%"}, "mean coordination number": {"bar": "missed, with an error in a change of 13% (15% among films), against a bar of 10% and 69% for predicting no change", "least_change_taken_as_resolved": "17%"}}}, "known_limit": "In the comparison with measurements, five of nine films with much La or Zr had a calculated κ of 1.6 to 1.8 times the measured one, though two of LaLuO₃ had a third too little. So a rise in κ that comes from adding either may not be real.", "density_g_per_cm3": {"mean": 5.484, "standard_error": 0.02, "cells": 6}, "youngs_modulus_gpa": {"mean": 78.434, "standard_error": 4.487, "cells": 6}, "refractive_index": {"mean": 1.94, "standard_error": 0.003, "cells": 4}, "static_dielectric_constant": {"mean": 19.419, "standard_error": 0.705, "cells": 4}, "tauc_gap_ev": {"mean": 5.485, "standard_error": 0.094, "cells": 4}, "mean_coordination": {"mean": 6.137, "standard_error": 0.066, "cells": 6}, "mean_bond_length_angstrom": {"mean": 2.34, "standard_error": 0.006, "cells": 6}, "formation_energy_ev_per_atom": {"mean": -3.575, "standard_error": 0.006, "cells": 6}, "reuss_lower_bound_on_youngs_modulus_gpa": 72.07, "neighbours": {"La": {"O": {"number": 6.964, "median_distance_angstrom": 2.497}}, "O": {"La": {"number": 3.063, "median_distance_angstrom": 2.497}, "Si": {"number": 0.681, "median_distance_angstrom": 1.635}}, "Si": {"O": {"number": 4.0, "median_distance_angstrom": 1.635}}}, "spectrum": {"note": "Near and below the gap it includes the defect states that so fast a quench leaves.", "photon_energy_ev": [4.5, 5.0, 5.5, 6.0, 6.5, 7.0, 7.5, 8.0, 8.5], "epsilon_2": [0.0, 0.011, 0.051, 0.315, 1.095, 2.507, 3.454, 3.529, 3.51]}, "notes_on_the_results": {"remarks": ["HSE06's highest filled and lowest empty levels at Γ, which may be a defect's, lie 5.44, 4.85, 5.41, 4.73 eV apart in the cells. It puts the six levels on each side of the gap 1.18 eV further apart, on average, than r²SCAN does.", "Tauc's line is fitted to the cells' mean r²SCAN spectrum of independent electrons, raised by that much, where α is 30,000 to 200,000 cm⁻¹. α first reaches 10,000 cm⁻¹ at 5.70 eV and 100,000 cm⁻¹ at 6.35 eV.", "The cells' own indices are 1.940, 1.932, 1.944, 1.945, and those cells' mean density is 5.492 g/cm³."]}, "run_times": ["melt and quench on the learned potential PET-MAD-S 1.6 (with VASP's single points, to correct its pressure), 6 runs (100 to 103 atoms): 6,349 to 14,129 s each on 4 vCPUs (AMD EPYC).", "r²SCAN+rVV10 relaxation in VASP, 6 runs (100 to 103 atoms): 505 to 1,500 s each on 16 vCPUs (AMD EPYC, Intel Xeon).", "r²SCAN response to a field in VASP, 4 runs (103 atoms): 2,333 to 4,733 s each on 16 vCPUs (AMD EPYC, Intel Xeon).", "r²SCAN+rVV10 force constants in VASP, 4 runs (103 atoms): 1,348 to 2,508 s each on 16 vCPUs (AMD EPYC, Intel Xeon).", "r²SCAN+rVV10 elastic constants in VASP, 6 runs (100 to 103 atoms): 2,113 to 3,126 s each on 16 vCPUs (AMD EPYC, Intel Xeon).", "HSE06 levels in VASP, 4 runs (103 atoms): 415 to 535 s each on 16 vCPUs (AMD EPYC, Intel Xeon).", "r²SCAN optical spectrum in VASP, 4 runs (103 atoms): 1,328 to 1,930 s each on 16 vCPUs (AMD EPYC)."]}